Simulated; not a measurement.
{"formula": "Pb3(IO3)2Cl4", "space_group": "C2/c", "property": "electric field gradients and quadrupole couplings", "method": {"name": "r²SCAN", "program": "dft", "known_error": "In our tests on 74 crystals, 83 quadrupole couplings of various elements lay typically 10% from the measured ones, and within 25% four times in five, though small ones can be far off."}, "notes": ["The gradients are for atoms at rest. Vzz is the tensor's principal value of largest size. A coupling is the size of eQVzz/h, for the isotope's tabulated quadrupole moment Q (Stone, IAEA, INDC(NDS)-0833, 2021). A site's number counts its element's sites in the structure's order.", "Spin–orbit coupling is left out, which can move the gradients at and beside Pb and I. In our tests it moved some heavy elements' by next to nothing, and Bi's in Bi₂Se₃ by over half.", "We haven't compared a gradient at Pb1 and Pb2 with measurement, so the known error doesn't cover it.", "The remaining notes are on the crystal's structure and ground state.", "The gap in r²SCAN is typically 20 to 30% too narrow, by our tests.", "With spin–orbit coupling a gap in r²SCAN is usually too narrow, so it needn't be nearer the real one than the gap without."], "caution": "The crystal's structure or ground state is in some doubt; see the notes after the results.", "structure": {"cell": {"a": 15.474, "b": 7.454, "c": 12.037, "beta": 118.14}, "sites": [["Pb", "4e", 0, 0.174, 0.25], ["Pb", "8f", 0.1972, 0.1423, 0.6765], ["I", "8f", 0.0529, 0.2827, 0.9722], ["Cl", "8f", 0.1227, 0.4551, 0.7681], ["Cl", "8f", 0.2055, 0.0469, 0.3931], ["O", "8f", 0.0054, 0.0856, 0.6223], ["O", "8f", 0.0393, 0.3166, 0.4765], ["O", "8f", 0.1494, 0.1827, 0.1147]], "relaxed_in": "r²SCAN", "starting_structure": "a calculated one from the Materials Project"}, "values": {"sites": {"Pb1": {"Vzz_1e21_V_per_m2": 6.51, "asymmetry": 0.33}, "Pb2": {"Vzz_1e21_V_per_m2": 10.8, "asymmetry": 0.55}, "I": {"Vzz_1e21_V_per_m2": -52.5, "asymmetry": 0.02, "isotope": "127I", "quadrupole_coupling_size_MHz": 874, "highest_NQR_line_MHz": 262}, "Cl1": {"Vzz_1e21_V_per_m2": -4.71, "asymmetry": 0.25, "Vzz_axis": "at 87° to its shortest bond (to Pb)", "isotope": "35Cl", "quadrupole_coupling_size_MHz": 9.3, "highest_NQR_line_MHz": 4.7}, "Cl2": {"Vzz_1e21_V_per_m2": 3.07, "asymmetry": 0.75, "Vzz_axis": "at 23° to its shortest bond (to Pb)", "isotope": "35Cl", "quadrupole_coupling_size_MHz": 6.07, "highest_NQR_line_MHz": 3.31}, "O1": {"Vzz_1e21_V_per_m2": 15.1, "asymmetry": 0.26, "isotope": "17O", "quadrupole_coupling_size_MHz": 9.32, "highest_NQR_line_MHz": 2.76}, "O2": {"Vzz_1e21_V_per_m2": 14.2, "asymmetry": 0.09, "isotope": "17O", "quadrupole_coupling_size_MHz": 8.79, "highest_NQR_line_MHz": 2.63}, "O3": {"Vzz_1e21_V_per_m2": 13.8, "asymmetry": 0.3, "isotope": "17O", "quadrupole_coupling_size_MHz": 8.56, "highest_NQR_line_MHz": 2.53}}}, "ground_state": {"method": "r²SCAN", "program": "dft", "energy_above_hull_meV_per_atom": 0, "magnetic_order": "none"}, "notes_on_the_results": {"notes": ["By Löwdin's projections, Cl1's p orbital along the axis of Vzz holds 1.92 electrons, and the two across it 1.82 each on average; Cl2's p orbital along the axis of Vzz holds 1.80 electrons, and the two across it 1.85 each on average. These counts move charge from anions to cations, so they compare only between sites with like neighbours, and to about 0.03 electron. In our tests an imbalance of under 0.2 electron followed the gradient poorly.", "The remaining notes are on the crystal's structure and ground state.", "The ground state's band edges weren't searched for again with spin–orbit coupling, so its gap with that may be too wide."]}, "run_times": {"this_property": ["r²SCAN single point with electric field gradients (30 atoms, 72 k-points): 20 s on 16 vCPUs (AMD EPYC).", "r²SCAN single point (30 atoms, 72 k-points): 31 s on 16 vCPUs (AMD EPYC).", "Together these used 14 vCPU-minutes."]}}